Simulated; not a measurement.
{"formula": "NiRhIO6", "space_group": "P-31c", "property": "magnetic ordering temperature, exchange couplings and magnons", "method": {"name": "r²SCAN fit to collinear orders' energies, with a classical Monte Carlo", "program": "The DFT code and UppASD 6.0.2", "known_error": "On insulators in our tests, it came within a quarter of the measured ordering temperature for 8 of 17, and was mostly too high."}, "notes": ["The couplings are from the energies of collinear orders, with the relaxed crystal held. 11 runs were made, in cells of up to 36 atoms. The k-meshes have 24 to 48 points.", "The magnons are from linear spin-wave theory without anisotropy.", "The Curie–Weiss temperature is much rougher than an ordering temperature, and can have the wrong sign where couplings compete.", "A coupling's neighbours are the number of such pairs that an atom of its first site has, on average.", "With the same couplings, quantum spins S would have mean-field and Curie–Weiss temperatures (S + 1)/S times as large as these classical ones.", "For Cr, Mn, Fe and Ni, r²SCAN's couplings are about 1.2 to 2.2 times too strong (judging by Alaei et al., arXiv:2504.15764). Classical spins order too low, which partly hides that in the temperature.", "The values leave out spin–orbit coupling.", "The remaining notes are on the crystal's structure and ground state.", "r²SCAN can choose the wrong magnetic order, or give one to a crystal that really has none."], "caution": "The crystal's structure or ground state is in some doubt; see the notes after the results.", "structure": {"cell": {"a": 5.083, "c": 8.747}, "sites": [["Ni", "2b", 0, 0, 0], ["Rh", "2c", "1/3", "2/3", 0.25], ["I", "2d", "2/3", "1/3", 0.25], ["O", "12i", 0.0142, 0.3554, 0.6297]], "relaxed_in": "r²SCAN", "starting_structure": "a calculated one from the Alexandria database"}, "values": {"neel_temperature_K": 35, "mean_field_temperature_K": 44, "curie_weiss_temperature_K": -51, "model_keeps_the_order": true, "magnon_bandwidth_meV": 12, "fastest_magnon_speed_km_per_s": 8.2, "slowest_magnon_speed_km_per_s": 5.6, "mean_spins_with_what_they_induce_μB": {"Ni": 2.0}, "chief_couplings": [{"pair": "Ni–Ni", "distance_Å": 4.37, "neighbours": 2, "spins": "opposed", "J_meV": -1.37}, {"pair": "Ni–Ni", "distance_Å": 5.08, "neighbours": 6, "spins": "parallel", "J_meV": -0.15}, {"pair": "Ni–Ni", "distance_Å": 6.71, "neighbours": 6, "spins": "opposed", "J_meV": -1.59}]}, "ground_state": {"method": "r²SCAN", "program": "dft", "energy_above_hull_meV_per_atom": 71, "magnetic_order": "antiferromagnetic"}, "notes_on_the_results": {"notes": ["They are fitted to E = −Σ J e·e over pairs of unit vectors, so a positive J favours parallel spins. There are 4 couplings, out to 8.7 Å, which take in those of longer bonds. Of the couplings, 1 is too small to tell from none, and taken as none. The fit has no separate term for one bond within that reach, at 6.71 Å, so its coupling is either missing or taken in by others. The fit misses the energies by 0.02 meV per spin, where those energies span 12 meV per spin.", "All of one atom's couplings add up to: Ni +11.4 meV. In such a sum each counts as positive where it favours this order. In the model, parallel spins lie 12 meV per spin above this order, with the structure held.", "In the model this order is stable against every small turn, so no spiral, canting or other order lies lower.", "The remaining notes are on the crystal's structure and ground state.", "Without a U, the gap in r²SCAN of a compound with moments on an open d shell can be several times too narrow."]}, "run_times": {"this_property": ["r²SCAN single point, 2 runs (18 atoms, 48 k-points, spin-polarised): 15 to 17 s each on 4 vCPUs (Intel Xeon).", "r²SCAN single point, 9 runs (36 atoms, spin-polarised): from 12 s to 26 s (both of those: 24 k-points) on 16 vCPUs (Intel Xeon), summing to 2.9 min.", "UppASD, classical Heisenberg Monte Carlo temperature scan with the model's ground state and spin waves (2 spins and 14 couplings per cell, supercells of some thousands of spins): 17 s on 16 vCPUs (Intel Xeon).", "Together these used 53 vCPU-minutes."]}}